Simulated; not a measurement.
{"formula": "AgCd2AlS4", "space_group": "I-42m", "property": "point defect", "of": {"defect": "Dy on Cd's site"}, "method": {"name": "HSE06 supercell at one k-point, with the atoms held where r²SCAN left them after a search in PBEsol, and corrected for its size, with the 4f electrons of Dy held in the core, as many as Dy³⁺ has", "program": "VASP 6.6.1, with our DFT code for the band gap and the permittivities, and pydefect 0.10.1 for the correction", "known_error": "This sort of defect wasn't checked systematically, but donors' levels deeper than 0.1 eV were 0.3 eV from measured ones on average, and anion vacancies' 0.5 eV; any level at which the 4f shell of Dy gains or loses an electron is missing, and so is any charge that needs one."}, "notes": ["Charges from +1 to −1 were calculated, in a supercell of 48 atoms whose images lie 10.7 Å apart. There, at one mean-value k-point, away from Γ, VASP relaxed ten defect structures with PBEsol, and then, with r²SCAN, the best at each charge that the defect held. A relaxation stops, often at its first step in the second functional, once it is predicted to gain under 4 meV more in the first or 8 meV in the second, and that gain is counted. One that runs out of steps may have up to 50 meV left. The size correction (after Kumagai and Oba) uses a static permittivity of 8.3 to 8.6 by axis.", "Only the nearest neighbours are listed, so longer bonds may be left out.", "The remaining notes are on the crystal's structure and ground state.", "r²SCAN puts Cu's and Ag's filled d levels too high, so such a compound's gap is typically 0.6 to 1.1 eV too narrow, and can close."], "caution": "Some of these results are doubtful; see the notes after them.", "values": {"host_band_gap_eV": 2.47, "stable_charges": [1, 0], "transition_levels": [{"charges": "+1/0", "above_valence_band_eV": 2.43, "below_conduction_band_eV": 0.04, "kind": "shallow donor"}]}, "structure": {"cell": {"a": 5.818, "c": 10.997}, "sites": [["Ag", "2a", 0, 0, 0], ["Cd", "4d", 0, 0.5, 0.25], ["Al", "2b", 0, 0, 0.5], ["S", "8i", 0.2271, 0.2271, 0.3843]], "relaxed_in": "r²SCAN", "starting_structure": "a calculated one, made by putting other elements into a structure from the Materials Project or the Crystallography Open Database and relaxing it with the learned potential PET-OMat"}, "ground_state": {"method": "r²SCAN", "program": "our DFT code", "energy_above_hull_meV_per_atom": 0, "magnetic_order": "none"}, "notes_on_the_results": {"notes": ["VASP then ran HSE06 on two of the defect's structures and on the perfect cell, with the atoms held. Those are the states that were stable in r²SCAN or might become so, and the hybrid hasn't tested any other charge. The valence-band top is the perfect cell's highest level, moved by r²SCAN's step from its k-point to the true top, and the gap of 2.5 eV is HSE06's by our DFT code.", "As the Fermi level rises through the gap, the defect's charge goes from +1 to 0. (+1/0) is shallow: no deeper state of its electron was found, and a hydrogen-like model with a calculated band mass of 0.21 free-electron masses binds it by roughly 0.04 eV. No negative state was found to be stable in the gap.", "Counting from the valence-band top, the study from r²SCAN's energies, in the same gap, has (+1/0) shallow, about 0.04 eV from the conduction-band bottom by a hydrogen-like model.", "At a charge of +1, it has 4 S at 2.60 Å, where Cd had 4 S at 2.54 Å.", "In HSE06 some of the charge is in a band at a charge of 0, so that state is left out.", "The 4f electrons of Dy are held in the core, so any band edge, level or trapping that they would bring is left out. At a charge of −1 the extra electrons spread widely from each of the search's usual starting structures that settled in PBEsol, whose conduction band lies too low. So three distorted starting structures were relaxed again at a k-point where that band lies 0.79 eV higher. The lowest structure that kept those electrons localised was relaxed in r²SCAN at the usual k-point, and kept them there too.", "These further numbers aren't settled. A state at a charge of 0 isn't counted, since some of the charge is in a band. If it is counted, then by HSE06's own states, at +1 and 0, (+1/0) lies 0.57 eV inside the conduction band. The energy of so spread an electron depends on the cell. At its one k-point, the perfect crystal's lowest empty level lies 0.89 eV above the conduction-band bottom, and the electron gains up to 0.12 eV by exchange with itself.", "A shallow level's depth isn't the hybrid's own, since the model takes its mass and permittivity from the study in r²SCAN. HSE06 often makes so wide a gap too narrow, by a few tenths of an eV or, in the widest, by over 2 eV, so levels may lie further from one edge or both than is given, and one just inside the true gap may be missed."]}, "run_times": {"this_property": ["Our DFT code, r²SCAN single point (8 atoms, 75 k-points): 7 s on 4 vCPUs (AMD EPYC).", "Our DFT code, HSE06 single point with band energies (8 atoms, 75 k-points, bands at 2 k-points): 58 s on 16 vCPUs (AMD EPYC).", "Our DFT code, r²SCAN single point with band energies (8 atoms, 5×5×5 k-mesh, bands at 4 k-points): 8 s on 4 vCPUs (AMD EPYC).", "Our DFT code, r²SCAN DFPT Γ-point phonons, permittivity and Born charges with their ground state (8 atoms, 75 k-points, further k-points of its own for the field's response): 75 s on 4 vCPUs (Intel Xeon 6975P-C).", "pydefect, finite-size charge corrections, 11 runs: 2 to 3 s each on 4 vCPUs (AMD EPYC), summing to 23 s.", "Its runs, timed or not, include those on the perfect crystal, and the semilocal search for the defect's structures."]}}